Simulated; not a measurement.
{"formula": "La3Mg", "space_group": "C2/m", "property": "Bader charges", "method": {"name": "r²SCAN, with Bader's analysis of the density", "program": "our DFT code", "known_error": "In our tests on over 100 crystals, our DFT code's and VASP's mean charges of an element differed by 0.01 e in the median, and by about 0.3 e at most, in perchlorates, where our DFT code's match a calculation with all the electrons."}, "notes": ["Sites are numbered by element in the order of the structure's list, and are given only where an element's atoms differ by 0.05 e or more.", "A Bader charge is not an oxidation state: in a salt it's usually smaller, and in an alloy it also counts how the atoms share the space.", "Our own script averages the atoms' charges, and gives any maximum of the density on a bond between two like atoms of a non-metal or metalloid to those atoms.", "Electrons between the atoms, as in an electride, count as an atom's unless the density has a maximum there."], "caution": "The crystal's structure or ground state is in some doubt; see the notes after the results.", "structure": {"cell": {"a": 12.113, "b": 3.772, "c": 6.067, "beta": 103.45}, "sites": [["La", "2a", 0, 0, 0], ["La", "4i", 0.2413, 0, 0.7333], ["Mg", "2d", 0, 0.5, 0.5]], "relaxed_in": "r²SCAN", "starting_structure": "a calculated one from the Alexandria database"}, "values": {"mean_charges_e": {"La": 0.17, "Mg": -0.5}, "charges_of_unlike_sites_e": {"La1": 0.28, "La2": 0.11}, "mean_basin_volumes_Å3": {"La": 35.1, "Mg": 29.6}}, "ground_state": {"method": "r²SCAN", "program": "our DFT code", "energy_above_hull_meV_per_atom": 42, "magnetic_order": "none"}, "notes_on_the_results": {"notes": ["The remaining notes are on the crystal's structure and ground state.", "Started from a learned potential's guess instead, DFT relaxes the crystal into another form, with space group Immm and 34.81 Å³ per atom, which is 6 meV per atom lower.", "Another structure of this formula, one built by analogy with a form of Tb₃Mg, in space group P4/mmm, lies 37 meV per atom below the crystal."]}, "run_times": {"this_property": ["Our DFT code, r²SCAN single point with Bader charges (4 atoms, 1,800 k-points): 10 s on 16 vCPUs (AMD EPYC)."]}}